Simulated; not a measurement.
{"formula": "Ge", "space_group": "Fd-3m", "property": "shifts of the vibrations at Γ with pressure", "method": {"name": "harmonic modes at Γ, from force constants by perturbation theory in r²SCAN, in cells with 1% less and more volume, with the shape and atoms relaxed", "program": "The DFT code, with our own scripts for the modes and their slopes", "known_error": "In our tests on 14 insulators without moments, half of 62 measured slopes, all under 10 cm⁻¹ per GPa, were met within 0.4, and nine in ten within 1.1."}, "notes": ["A Grüneisen parameter is −d ln ν/d ln V, and a slope is that times the frequency over the bulk modulus, both at zero pressure and 0 K.", "In our tests, two codes' Grüneisen parameters differed by up to 0.15 for lines above 170 cm⁻¹, and mostly by up to 0.4 for those from 90 to 150, and none under 90 was compared."], "caution": "The crystal's structure or ground state is in some doubt; see the notes after the results.", "values": {"highest_mode_slope_cm-1_per_GPa": 4.2, "highest_mode_gruneisen_parameter": 1.02, "least_gruneisen_parameter_of_modes_from_50_cm-1": 1.02, "modes": [{"frequency_cm-1": 297, "symmetry": "T2g", "allowed_in": "Raman", "gruneisen_parameter": 1.02, "slope_cm-1_per_GPa": 4.2}], "bulk_modulus_GPa": 72}, "measured": ["The measured highest Raman-active phonon that isn't an LO mode is 300 cm⁻¹, at room temperature, by Raman spectroscopy, on intrinsic Ge (Prucnal et al., Materials, 2020).", "A measured frequency includes anharmonicity, which a harmonic one leaves out, and a mode that the measurement doesn't see can lie higher.", "Measured: bulk modulus 77.8 GPa (single crystal, 298 K, from single-crystal stiffnesses).", "Measured: bulk modulus 75 GPa (diamond, single crystal, adiabatic).", "Measured: bulk modulus 77.2 GPa."], "structure": {"origin_choice": 2, "cell": {"a": 5.673}, "sites": [["Ge", "8a", 0.125, 0.125, 0.125]], "relaxed_in": "r²SCAN", "starting_structure": "a measured one from the Crystallography Open Database"}, "ground_state": {"method": "r²SCAN", "program": "dft", "energy_above_hull_meV_per_atom": 0, "magnetic_order": "none"}, "notes_on_the_results": {"notes": ["A separate calculation of its harmonic spectrum, by frozen waves, found no imaginary mode at its own wavevectors.", "The remaining notes are on the crystal's structure and ground state.", "In r²SCAN, a gap as narrow as this crystal's is often half the real one, or less."]}, "run_times": {"this_property": ["r²SCAN relaxation in a fixed cell, 3 runs (2 atoms, 9×9×9 k-mesh, 1 step): 2 s each on 4 vCPUs, summing to 6 s.", "r²SCAN DFPT Γ-point phonons with their ground state, 3 runs (2 atoms, 9×9×9 k-mesh): 8 to 9 s each on 4 vCPUs (Intel Xeon), summing to 25 s.", "Together these used 2.1 vCPU-minutes."]}}